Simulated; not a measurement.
{"formula": "FeTi4S8", "space_group": "C2/m", "property": "Raman spectrum", "method": {"name": "harmonic modes at Γ, from force constants by displacements in r²SCAN", "program": "The DFT code, with our own scripts for the modes and their symmetries", "known_error": "In our tests on 8 metals, half of 23 measured Raman lines were met within 2.1%, but three were 13 to 15% off."}, "notes": ["Only a few kinds of bond are examined in naming a mode's motion, so it may also stretch others.", "The lines' areas aren't calculated.", "Scattering by magnons is left out.", "The k-points can move a metal's low modes far: in our tests a denser mesh raised one by half in one metal, and made a large imaginary one real in another.", "Wavevectors q are in the reciprocal axes of the conventional cell.", "The remaining notes are on the crystal's structure and ground state.", "Without a U, r²SCAN can turn an insulating sulfide or selenide with moments into a metal, as r²SCAN did GaV₄S₈ in our tests, though most such metals had no gap in HSE06 either.", "r²SCAN can give a metal moments that are too large, or that the real one lacks, and can choose the wrong order."], "caution": "Some of these results are doubtful; see the notes after them.", "structure": {"cell": {"a": 11.51, "b": 6.867, "c": 8.221, "beta": 133.82}, "sites": [["Fe", "2a", 0, 0, 0], ["Ti", "4h", 0, 0.2598, 0.5], ["Ti", "4i", 0.2551, 0, 0.0065], ["S", "4i", 0.0356, 0, 0.331], ["S", "4i", 0.459, 0, 0.6675], ["S", "8j", 0.2091, 0.2481, 0.1684]], "relaxed_in": "r²SCAN", "starting_structure": "a calculated one from the Materials Project"}, "values": {"lines_allowed_by_symmetry": 18, "strongest_line_cm-1": null, "strongest_line_percent_of_area": null, "strongest_line_efficiency_1e-9_per_cm_per_sr": null, "total_efficiency_1e-9_per_cm_per_sr": null, "lines": [{"frequency_cm-1": 130, "symmetry": "Bg", "kinetic_energy_and_motion": "Ti 64%, S 36%"}, {"frequency_cm-1": 136, "symmetry": "Ag", "kinetic_energy_and_motion": "Ti 70%, S 30%"}, {"frequency_cm-1": 143, "symmetry": "Bg", "kinetic_energy_and_motion": "Ti 78%, S 22%"}, {"frequency_cm-1": 157, "symmetry": "Ag", "kinetic_energy_and_motion": "Ti 82%, S 18%"}, {"frequency_cm-1": 172, "symmetry": "Bg", "kinetic_energy_and_motion": "Ti 71%, S 29%"}, {"frequency_cm-1": 202, "symmetry": "Ag", "kinetic_energy_and_motion": "Ti 57%, S 43%"}, {"frequency_cm-1": 225, "symmetry": "Bg", "kinetic_energy_and_motion": "S 87%; stretches Ti–S"}, {"frequency_cm-1": 236, "symmetry": "Bg", "kinetic_energy_and_motion": "S 90%"}, {"frequency_cm-1": 239, "symmetry": "Ag", "kinetic_energy_and_motion": "S 87%; stretches Ti–S"}, {"frequency_cm-1": 252, "symmetry": "Ag", "kinetic_energy_and_motion": "S 92%"}, {"frequency_cm-1": 255, "symmetry": "Bg", "kinetic_energy_and_motion": "S 96%"}, {"frequency_cm-1": 273, "symmetry": "Ag", "kinetic_energy_and_motion": "S 96%"}, {"frequency_cm-1": 297, "symmetry": "Bg", "kinetic_energy_and_motion": "S 82%, Ti 18%; stretches Ti–S"}, {"frequency_cm-1": 306, "symmetry": "Ag", "kinetic_energy_and_motion": "S 83%, Ti 17%; stretches Ti–S"}, {"frequency_cm-1": 322, "symmetry": "Ag", "kinetic_energy_and_motion": "S 99%"}, {"frequency_cm-1": 324, "symmetry": "Bg", "kinetic_energy_and_motion": "S 59%, Ti 41%; stretches Ti–S"}, {"frequency_cm-1": 349, "symmetry": "Ag", "kinetic_energy_and_motion": "S 91%"}, {"frequency_cm-1": 365, "symmetry": "Ag", "kinetic_energy_and_motion": "S 61%, Ti 39%; stretches Ti–S"}], "optical_modes_by_where_symmetry_allows_them": {"Raman": "10Ag + 8Bg", "infrared": "7Au + 11Bu"}}, "ground_state": {"method": "r²SCAN", "program": "dft", "energy_above_hull_meV_per_atom": 0, "magnetic_order": "ferromagnetic"}, "notes_on_the_results": {"notes": ["In r²SCAN the crystal has no gap, so any laser would be in resonance.", "Its harmonic spectrum, by frozen waves, has a mode of 421i cm⁻¹ at the zone-boundary point q = (1, 0, 0). Harmonic force constants are symmetric, but those from this crystal's frozen waves depart from that by up to 1.4 eV/Å², where under 0.01 is usual. So the waves' forces are unsound, perhaps because the electrons didn't keep one state as the atoms moved, and they don't show whether the crystal would distort. The same may have spoilt the numbers here. r²SCAN can invent an imaginary mode in a magnetic metal: in our test it gave a stable ferromagnet (hcp Co) a large one, in two programs. In those waves only one wavevector has an imaginary mode, as in that test, so it may well be invented, and the same error may be in the other modes."]}, "run_times": {"this_property": ["r²SCAN finite-difference Γ-point phonons with their ground state (13 atoms, 360 k-points, spin-polarised): 49 min on 16 vCPUs (Intel Xeon)."]}}